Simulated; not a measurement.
{"formula": "Ba4SrAl5Sn", "space_group": "P-6m2", "property": "plasma frequency and Fermi velocity", "method": {"name": "r²SCAN", "program": "The DFT code and BoltzTraP2 26.3.1", "known_error": "In our tests on 28 metals, its plasma frequencies missed the measured ones by 13% in the median and were mostly too high, most of all in the magnets Fe and FeSn, at 1.7 and 2.6 times the measured."}, "notes": ["BoltzTraP2 interpolated the bands from 364 irreducible k-points. The sums over the Fermi surface are at 300 K, without spin–orbit coupling. The plasma frequency is Drude's, unscreened. All electrons are taken to have one mean free path λ, which isn't calculated. Correlations that make electrons heavier are left out."], "structure": {"cell": {"a": 6.004, "c": 11.145}, "sites": [["Ba", "2g", 0, 0, 0.3265], ["Ba", "2h", "1/3", "2/3", 0.1987], ["Sr", "1e", "2/3", "1/3", 0], ["Al", "2i", "2/3", "1/3", 0.3216], ["Al", "3k", 0.4903, 0.5097, 0.5], ["Sn", "1a", 0, 0, 0]], "relaxed_in": "r²SCAN", "starting_structure": "a calculated one from the Open Quantum Materials Database"}, "values": {"plasma_frequency_eV": 2.25, "rms_fermi_velocity_1e5_m_per_s": 5.62, "resistivity_times_mean_free_path_1e-16_ohm_m2": 58.6, "lowest_plasma_frequency_eV": 1.79, "highest_plasma_frequency_eV": 2.45, "resistivity_times_mean_free_path_along_best_axis_1e-16_ohm_m2": 51.2, "resistivity_times_mean_free_path_along_worst_axis_1e-16_ohm_m2": 82.6}, "ground_state": {"method": "r²SCAN", "program": "dft", "energy_above_hull_meV_per_atom": 0, "magnetic_order": "none"}, "notes_on_the_results": {"notes": ["The plasma frequency is 2.45 eV in the ab plane and 1.79 along c, with a root mean square of 2.25. On their own k-mesh, these sums have 0.19 states per eV and atom at the Fermi level.", "The resistivity times λ is 51.2 × 10⁻¹⁶ Ω m² in the ab plane and 82.6 along c, with a harmonic mean of 58.6."]}, "run_times": {"this_property": ["r²SCAN single point with band energies (11 atoms, 196 k-points, bands at 30 k-points): 27 s on 4 vCPUs (AMD EPYC).", "r²SCAN single point with band energies, 6 runs (11 atoms, 196 k-points): from 11 s (bands at 64 k-points) to 27 s (bands at 320 k-points) on 16 vCPUs (AMD EPYC), summing to 1.9 min.", "BoltzTraP2, band interpolation and Boltzmann transport, 4 runs (11 atoms, 5 bands): from 3 s (30 irreducible k-points) to 6 s (364 irreducible k-points) on 4 vCPUs (AMD EPYC), summing to 16 s.", "Together these used 34 vCPU-minutes."]}}